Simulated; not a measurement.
{"formula": "W2MoSe2S4", "space_group": "P-6m2", "property": "point defect", "of": {"defect": "N on S's site", "site": ["S", "2h", "1/3", "2/3", 0.4058]}, "method": {"name": "HSE06 supercell at one k-point, with the atoms held where r²SCAN+rVV10 left them after a search in PBEsol, and corrected for its size", "program": "VASP 6.6.1, with our DFT code for the band gap and the permittivities, and pydefect 0.10.1 for the correction"}, "notes": ["Only the nearest neighbours are listed, so longer bonds may be left out.", "The remaining notes are on the crystal's structure and ground state.", "The gap in r²SCAN+rVV10 is typically 20 to 30% too narrow, by our tests."], "caution": "Some of these results are doubtful; see the notes after them.", "values": {"host_band_gap_eV": 1.48, "stable_charges": [0, -1], "transition_levels": [{"charges": "0/-1", "above_valence_band_eV": null, "below_conduction_band_eV": null}]}, "structure": {"cell": {"a": 3.21, "c": 19.655}, "sites": [["W", "2g", 0, 0, 0.327], ["Mo", "1c", "1/3", "2/3", 0], ["Se", "2g", 0, 0, 0.086], ["S", "2h", "1/3", "2/3", 0.2481], ["S", "2h", "1/3", "2/3", 0.4058]], "relaxed_in": "r²SCAN+rVV10", "starting_structure": "a calculated one from the Alexandria database"}, "ground_state": {"method": "r²SCAN+rVV10", "program": "our DFT code", "energy_above_hull_meV_per_atom": 20, "magnetic_order": "none"}, "notes_on_the_results": {"notes": ["Charges from +1 to −1 were calculated, in a supercell of 81 atoms whose images lie 9.6 Å apart. There, at one mean-value k-point, away from Γ, VASP relaxed eight defect structures with PBEsol, and then, with r²SCAN+rVV10, the best at each charge that the defect held. A relaxation stops, often at its first step in the second functional, once it is predicted to gain under 4 meV more in the first or 8 meV in the second, and that gain is counted. One that runs out of steps may have up to 50 meV left. The size correction (after Kumagai and Oba) uses a static permittivity of 5.1 to 14.0 by axis. Of two sites it is on the one that is lowest at a charge of −1, by 0.02 eV in PBEsol. Its other charges were started only there, and on another site its levels may differ.", "VASP then ran HSE06 on two of the defect's structures and on the perfect cell, with the atoms held. Those are the states that were stable in r²SCAN or might become so, and the hybrid hasn't tested any other charge. The valence-band top is the perfect cell's highest level, moved by r²SCAN's step from its k-point to the true top, and the gap of 1.5 eV is HSE06's by our DFT code. These values leave out spin–orbit coupling, which narrows the ground state's gap by 0.05 eV.", "A carrier is widely spread in the hybrid. In so small a cell its exchange with itself and the size correction then make its level too deep, so that isn't settled. In our tests such acceptors came out 0.15 to 0.35 eV deeper than measured.", "As the Fermi level rises through the gap, the defect's charge goes from 0 to −1. (0/−1) isn't settled, and came out 0.62 eV above the valence-band top and 0.86 eV below the conduction-band bottom. No positive state was found to be stable in the gap.", "Counting from the valence-band top, the study from r²SCAN+rVV10's energies, in the same gap, has (0/−1) at 0.34 eV.", "At a charge of −1, it has 3 W at 2.04 Å, where S had 3 W at 2.42 Å, and lies 0.5 Å off the site. At a charge of 0, with one unpaired electron and 61% of the atoms' spin on three W and one N, it has 3 W at 2.03 Å, where S had 3 W at 2.42 Å, and lies 0.5 Å off the site.", "At a charge of 0 a carrier has a wide orbital, which in so small a cell gains up to 0.08 eV too much by exchange with itself, so it may be bound that much less."], "on_the_method": {"known_error": "Only two deep acceptors' levels were checked, which were 0.06 and 0.13 eV deeper than measured."}}, "run_times": {"this_property": ["Our DFT code, r²SCAN single point, 2 runs (9 atoms): 16 s (98 k-points) and 18 s (288 k-points) on 4 vCPUs (AMD EPYC).", "Our DFT code, r²SCAN single point with band energies, 3 runs (9 atoms, 98 k-points): from 13 s (bands at 28 k-points) to 22 s (bands at 67 k-points) on 4 vCPUs (AMD EPYC), summing to 48 s.", "Our DFT code, HSE06 single point with band energies (9 atoms, 162 k-points, bands at 1 k-point): 62 s on 16 vCPUs (Intel Xeon).", "Our DFT code, r²SCAN single point with band energies (9 atoms, 162 k-points, bands at 4 k-points): 8 s on 4 vCPUs (Intel Xeon).", "Our DFT code, r²SCAN DFPT Γ-point phonons, permittivity and Born charges with their ground state (9 atoms, 200 k-points, further k-points of its own for the field's response): 52 s on 16 vCPUs (Intel Xeon).", "pydefect, finite-size charge corrections, 16 runs: 2 to 6 s each on 4 vCPUs (AMD EPYC), summing to 54 s.", "Its runs, timed or not, include those on the perfect crystal, and the semilocal search for the defect's structures."]}}